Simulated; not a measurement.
{"formula": "PdPt2Al2", "space_group": "P4/mbm", "property": "plasma frequency and Fermi velocity", "method": {"name": "r²SCAN", "program": "The DFT code and BoltzTraP2 26.3.1", "known_error": "In our tests on 28 metals, its plasma frequencies missed the measured ones by 13% in the median and were mostly too high, most of all in the magnets Fe and FeSn, at 1.7 and 2.6 times the measured."}, "notes": ["BoltzTraP2 interpolated the bands from 150 irreducible k-points. The sums over the Fermi surface are at 300 K, without spin–orbit coupling. The plasma frequency is Drude's, unscreened. All electrons are taken to have one mean free path λ, which isn't calculated. Correlations that make electrons heavier are left out."], "values": {"plasma_frequency_eV": 5.62, "rms_fermi_velocity_1e5_m_per_s": 8.44, "resistivity_times_mean_free_path_1e-16_ohm_m2": 13.7, "lowest_plasma_frequency_eV": 4.91, "highest_plasma_frequency_eV": 6.82, "resistivity_times_mean_free_path_along_best_axis_1e-16_ohm_m2": 8.67, "resistivity_times_mean_free_path_along_worst_axis_1e-16_ohm_m2": 19.3}, "structure": {"cell": {"a": 7.326, "c": 2.79}, "sites": [["Pd", "2a", 0, 0, 0], ["Pt", "4g", 0.1381, 0.6381, 0], ["Al", "4h", 0.3393, 0.8393, 0.5]], "relaxed_in": "r²SCAN", "starting_structure": "a calculated one from the Alexandria database"}, "ground_state": {"method": "r²SCAN", "program": "dft", "energy_above_hull_meV_per_atom": 68, "magnetic_order": "none"}, "notes_on_the_results": {"notes": ["The plasma frequency is 4.91 eV in the ab plane and 6.82 along c, with a root mean square of 5.62. On their own k-mesh, these sums have 0.25 states per eV and atom at the Fermi level.", "The resistivity times λ is 19.3 × 10⁻¹⁶ Ω m² in the ab plane and 8.67 along c, with a harmonic mean of 13.7."]}, "run_times": {"this_property": ["r²SCAN single point with band energies (10 atoms, 288 k-points, bands at 66 k-points): 23 s on 4 vCPUs (Intel Xeon).", "r²SCAN single point with band energies, 2 runs (10 atoms, 288 k-points): 7 s (bands at 150 k-points) and 8 s (bands at 320 k-points) on 16 vCPUs (AMD EPYC).", "BoltzTraP2, band interpolation and Boltzmann transport, 2 runs (10 atoms): 10 s (8 bands, 150 irreducible k-points) and 11 s (7 bands, 66 irreducible k-points) on 4 vCPUs.", "Together these used 6.9 vCPU-minutes."]}}